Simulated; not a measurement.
{"material": "amorphous SiO₂/largely crystalline HfO₂ with an oxide layer of 75% Mo and 25% Ti", "family": "dipole layers between amorphous silica and largely crystalline hafnia", "design": {"dopant": "Mo", "codopant": "Ti", "share": 25}, "added_cations_1e14_per_cm2": {"Mo": 5.44, "Ti": 1.81}, "method": "Learned potentials made this structure. NEP89 quenched the two films, and PET-MAD relaxed them, and then, with every mass set to 25 u, melted the middle of the stack at 5000 K, held it at 3200 K for 4.5 ps, cooled it to 1400 K in 9 ps and then to 100 K, and relaxed it. r²SCAN at 500 eV (PAW, Γ point, dipole correction) then relaxed it for up to 12 steps, towards 0.12 eV/Å. Atoms tagged 0 stayed where the potentials put them, and those tagged 2 moved as one body. The undoped stacks' and crystalline oxides' values were calculated beforehand in the DFT code, with the same PAW files. A threshold shift is the vacuum step of a blank, which is the same stack with a layer of HfO₂, less this stack's.", "check_against_measurements": "This method missed its check: for six elements, differences between mean shifts were 0.32 V off, where 0.25 was allowed and predicting no change gives 0.44. That supports a large change's direction, and not its size. The other quantities are unchecked. No measured shift was compared for Mo. Measured with Ti alone, in other stacks: about +0.25 V for 1 nm of its oxide (Maeng et al., Applied Physics Letters 96, 082905, 2010).", "limits": "There is no silicon channel, gate metal or fixed charge, and the layer was put at the interface by hand. The potentials have no explicit long-range electrostatics. PET-MAD's energies favour large dipoles more than r²SCAN's do, so it probably exaggerates differences between layers. The slab's free faces can set its gap. The melt's height is fixed by an assumed volume for each oxide, which the added thickness mostly repeats.", "note": "This is one small glass. Its step scatters from glass to glass by 0.6 to 1.2 V, depending on the layer, so only the mean of many is a prediction. A state's shares are as the DFT code divides it among the atoms, and another division would give other shares.", "zero_of_the_shifts": "The blank only adds HfO₂ to HfO₂, which should shift nothing, yet its vacuum step lies 0.26 ± 0.05 V from that of the stack with no layer, for an unknown cause. So the zero of these shifts is unsure by about that much, and those from the blank were mostly more negative than the measured ones.", "threshold_shift_of_all_cells_V": {"mean": -0.298, "standard_error": 0.073, "cells": 119, "mean_from_the_stack_with_no_layer": -0.015}, "r2SCAN": {"vacuum_step_hafnia_less_silica_eV": -0.758, "slab_gap_eV": 2.361, "highest_filled_state_shares": {"O": 0.95, "Si": 0.0, "Hf": 0.05, "Mo": 0.0, "Ti": 0.0}, "lowest_empty_state_shares": {"O": 0.38, "Si": 0.01, "Hf": 0.01, "Mo": 0.56, "Ti": 0.04}, "threshold_shift_V": -1.071, "largest_force_left_eV_per_angstrom": 0.326, "dopants": {"Mo": {"effective_coordination_number": 3.95, "oxygen_bond_angstrom": 1.788, "share_of_its_oxygens_on_Si": 0.21, "share_of_its_oxygens_on_Hf": 0.25}, "Ti": {"effective_coordination_number": 4.15, "oxygen_bond_angstrom": 1.856, "share_of_its_oxygens_on_Si": 0.33, "share_of_its_oxygens_on_Hf": 0.11}}, "Si_O_Si_bridges": 43, "oxygens_on_one_Si": 10, "O_O_bonds": 0}, "structure_from_the_learned_potentials": {"cell_angstrom": [10.5, 10.5, 30.0], "elements": "O O Si O O Si O O O O Si Si O Si O O Si Si Si O Si O O O Si Si O O O O Si Si O O O O Si O O O O O Si O Si Si O Si O O O O Si O O O O O O O O Si O Si Si Si O O Si O O O O O Hf O O O O O O Hf Hf Hf Hf O Hf Hf O O O O O O O Hf O Hf O O O O O O Hf O Hf Hf O O Hf O Hf O O O O O Hf Hf Hf O O Hf O O O Hf O O O Hf Hf O O Hf O O O O Hf Hf O O O Mo Ti O O Mo O O O O O O O O Mo O O Mo O O O O O Mo O O Ti Mo O O", "tags": "100111001101111001110010100101000110100000010100001100010110011111110101211221212111122111112222212112211222112221221111111122221112212212112222111111111111111111111111111111", "positions_angstrom": [[3.597, 4.249, 11.456], [4.109, 6.675, 7.314], [1.584, 4.051, 7.837], [9.463, 1.067, 10.773], [8.155, 5.958, 10.175], [4.99, 4.401, 12.246], [2.352, 7.379, 5.56], [8.678, 5.124, 7.454], [3.633, 2.19, 9.864], [8.71, 3.322, 9.513], [1.629, 8.667, 6.281], [2.659, 3.271, 10.585], [0.128, 9.087, 10.286], [1.021, 9.552, 8.959], [5.548, 0.463, 12.75], [1.655, 8.47, 7.907], [7.398, 9.168, 8.37], [5.433, 7.303, 12.736], [6.436, 1.81, 12.705], [5.461, 3.08, 13.076], [3.836, 0.393, 6.139], [2.869, 3.189, 7.369], [9.342, 2.445, 21.005], [0.127, 3.354, 7.673], [8.274, 3.725, 17.873], [7.943, 5.652, 6.09], [7.91, 9.407, 5.27], [1.814, 4.102, 9.473], [6.96, 10.434, 7.45], [4.842, 5.802, 13.063], [5.672, 6.67, 7.734], [6.789, 10.482, 5.829], [5.194, 10.15, 5.589], [10.257, 0.007, 8.437], [4.426, 8.58, 12.496], [5.534, 3.272, 6.495], [9.492, 10.225, 9.886], [0.074, 8.82, 5.793], [6.182, 8.06, 8.429], [6.534, 6.389, 6.402], [7.602, 4.289, 5.218], [2.514, 9.981, 5.887], [3.943, 3.288, 6.139], [4.517, 10.306, 10.405], [9.007, 8.393, 5.996], [4.336, 10.144, 12.039], [3.984, 0.674, 7.744], [2.973, 6.073, 6.308], [8.116, 2.613, 7.12], [3.692, 1.853, 5.385], [6.242, 7.667, 14.129], [1.72, 2.484, 11.655], [9.042, 3.619, 7.968], [3.614, 4.779, 5.485], [7.008, 1.477, 5.185], [6.057, 7.09, 11.194], [8.846, 6.849, 5.443], [0.4, 1.025, 13.376], [9.181, 3.446, 11.978], [8.65, 8.45, 7.594], [5.913, 5.393, 8.702], [3.633, 0.671, 9.331], [7.066, 1.989, 11.202], [8.58, 2.418, 10.851], [1.901, 1.503, 12.945], [6.522, 5.818, 10.244], [5.957, 6.504, 16.991], [6.194, 4.533, 11.152], [7.038, 2.917, 5.954], [7.968, 9.661, 9.791], [1.665, 5.462, 7.059], [1.253, 2.115, 17.396], [0.543, 5.946, 24.809], [2.151, 9.661, 18.27], [2.82, 4.273, 20.672], [8.183, 7.688, 22.8], [5.462, 0.692, 22.995], [10.28, 8.959, 14.498], [8.227, 2.436, 24.755], [4.1, 5.97, 21.145], [0.537, 2.446, 24.814], [5.244, 9.466, 19.439], [2.719, 7.617, 20.703], [0.145, 5.971, 19.562], [5.401, 6.124, 18.988], [0.536, 9.449, 24.815], [6.935, 4.187, 24.382], [7.877, 7.728, 20.668], [6.721, 9.531, 20.958], [8.794, 10.392, 18.848], [9.197, 4.404, 19.115], [6.779, 2.459, 20.773], [8.183, 4.185, 22.797], [8.227, 9.432, 24.761], [5.462, 4.192, 22.992], [1.685, 7.698, 24.386], [0.212, 0.694, 22.998], [2.518, 0.633, 20.716], [2.933, 7.703, 22.799], [1.668, 2.513, 20.898], [1.964, 7.996, 15.973], [8.183, 0.684, 22.802], [5.462, 7.695, 22.994], [0.738, 0.693, 19.559], [5.234, 2.428, 19.396], [0.21, 7.697, 22.999], [4.347, 2.443, 23.281], [6.933, 7.688, 24.385], [4.165, 2.554, 21.125], [10.327, 9.006, 17.207], [1.683, 0.697, 24.389], [8.232, 5.932, 24.755], [9.598, 2.441, 23.284], [6.465, 0.672, 18.98], [5.786, 2.44, 24.809], [2.978, 9.448, 24.76], [7.215, 9.455, 16.625], [6.81, 3.906, 18.559], [7.899, 4.189, 20.752], [0.101, 9.245, 19.411], [0.213, 2.58, 19.417], [4.05, 7.622, 19.136], [2.915, 0.287, 12.535], [7.906, 0.617, 20.605], [2.934, 4.195, 22.796], [2.984, 5.947, 24.75], [2.981, 2.45, 24.758], [9.6, 5.941, 23.283], [1.541, 9.33, 20.958], [9.286, 7.578, 19.301], [4.29, 4.298, 19.158], [9.596, 9.444, 23.287], [6.932, 0.687, 24.386], [6.778, 5.844, 20.521], [5.79, 5.941, 24.806], [4.35, 5.944, 23.278], [9.289, 5.858, 21.195], [0.212, 4.192, 22.998], [1.3, 7.55, 19.189], [4.064, 9.409, 21.103], [1.688, 4.194, 24.384], [4.346, 9.444, 23.285], [5.785, 9.44, 24.813], [2.933, 0.701, 22.803], [4.609, 9.175, 17.075], [9.213, 5.329, 11.613], [9.465, 1.684, 14.291], [0.3, 5.836, 11.401], [2.619, 0.379, 15.834], [10.322, 7.94, 15.82], [8.602, 6.083, 12.991], [3.963, 2.574, 16.928], [9.238, 0.733, 15.87], [3.967, 0.782, 19.276], [8.576, 7.318, 15.889], [1.315, 4.272, 19.168], [9.3, 9.458, 21.126], [1.777, 4.196, 16.002], [2.878, 9.344, 16.755], [2.166, 0.033, 9.466], [1.555, 5.914, 21.057], [0.073, 4.817, 15.867], [10.134, 3.266, 14.821], [0.143, 5.913, 17.304], [2.517, 2.332, 14.23], [8.712, 4.42, 16.503], [6.835, 1.687, 16.659], [7.957, 0.518, 17.176], [0.197, 6.115, 14.717], [8.93, 2.243, 18.091], [6.756, 7.687, 15.927], [2.47, 2.339, 16.153], [7.742, 1.674, 13.665], [6.538, 7.902, 19.132]]}, "structure_after_r2SCAN": {"cell_angstrom": [10.5, 10.5, 30.0], "elements": "O O Si O O Si O O O O Si Si O Si O O Si Si Si O Si O O O Si Si O O O O Si Si O O O O Si O O O O O Si O Si Si O Si O O O O Si O O O O O O O O Si O Si Si Si O O Si O O O O O Hf O O O O O O Hf Hf Hf Hf O Hf Hf O O O O O O O Hf O Hf O O O O O O Hf O Hf Hf O O Hf O Hf O O O O O Hf Hf Hf O O Hf O O O Hf O O O Hf Hf O O Hf O O O O Hf Hf O O O Mo Ti O O Mo O O O O O O O O Mo O O Mo O O O O O Mo O O Ti Mo O O", "tags": "100111001101111001110010100101000110100000010100001100010110011111110101211221212111122111112222212112211222112221221111111122221112212212112222111111111111111111111111111111", "positions_angstrom": [[3.543, 4.166, 11.484], [4.109, 6.675, 7.314], [1.584, 4.051, 7.837], [9.433, 1.041, 10.754], [8.124, 5.928, 10.182], [4.956, 4.336, 12.233], [2.352, 7.379, 5.56], [8.678, 5.124, 7.454], [3.663, 2.18, 9.838], [8.692, 3.308, 9.502], [1.629, 8.667, 6.281], [2.646, 3.239, 10.531], [0.141, 9.072, 10.284], [1.023, 9.552, 8.96], [5.5, 0.398, 12.688], [1.655, 8.47, 7.907], [7.398, 9.168, 8.37], [5.364, 7.246, 12.645], [6.403, 1.737, 12.639], [5.456, 3.018, 13.044], [3.836, 0.393, 6.139], [2.869, 3.189, 7.369], [9.527, 2.293, 20.649], [0.127, 3.354, 7.673], [8.4, 3.673, 17.57], [7.943, 5.652, 6.09], [7.91, 9.407, 5.27], [1.839, 4.141, 9.452], [6.96, 10.434, 7.45], [4.794, 5.752, 13.016], [5.672, 6.67, 7.734], [6.789, 10.482, 5.829], [5.194, 10.15, 5.589], [10.252, -0.006, 8.439], [4.347, 8.515, 12.406], [5.534, 3.272, 6.495], [9.493, 10.192, 9.889], [0.074, 8.82, 5.793], [6.182, 8.06, 8.429], [6.534, 6.389, 6.402], [7.602, 4.289, 5.218], [2.514, 9.981, 5.887], [3.943, 3.288, 6.139], [4.551, 10.25, 10.32], [9.007, 8.393, 5.996], [4.318, 10.074, 11.943], [3.984, 0.674, 7.744], [2.973, 6.073, 6.308], [8.116, 2.613, 7.12], [3.692, 1.853, 5.385], [6.24, 7.644, 13.956], [1.612, 2.394, 11.442], [9.042, 3.619, 7.968], [3.614, 4.779, 5.485], [7.008, 1.477, 5.185], [5.985, 7.049, 11.119], [8.846, 6.849, 5.443], [0.412, 0.884, 13.206], [9.118, 3.368, 11.964], [8.65, 8.45, 7.594], [5.913, 5.393, 8.702], [3.64, 0.656, 9.317], [7.002, 1.94, 11.12], [8.525, 2.372, 10.814], [1.858, 1.422, 12.722], [6.496, 5.772, 10.231], [5.918, 6.322, 16.741], [6.149, 4.488, 11.127], [7.038, 2.917, 5.954], [7.972, 9.628, 9.795], [1.665, 5.462, 7.059], [1.282, 2.081, 16.988], [0.745, 5.837, 24.458], [2.463, 9.383, 17.702], [2.965, 4.138, 20.324], [8.385, 7.578, 22.45], [5.665, 0.582, 22.645], [9.932, 8.908, 14.142], [8.43, 2.326, 24.404], [4.306, 5.877, 20.737], [0.74, 2.337, 24.464], [5.487, 9.369, 19.229], [2.887, 7.534, 20.345], [0.323, 5.864, 19.223], [5.514, 6.01, 18.8], [0.738, 9.339, 24.465], [7.137, 4.077, 24.031], [8.098, 7.618, 20.33], [6.932, 9.419, 20.669], [9.005, 10.344, 18.543], [9.35, 4.328, 18.792], [6.948, 2.372, 20.451], [8.385, 4.075, 22.446], [8.429, 9.323, 24.41], [5.664, 4.082, 22.641], [1.887, 7.588, 24.036], [0.415, 0.585, 22.648], [2.742, 0.548, 20.354], [3.135, 7.594, 22.449], [1.814, 2.387, 20.556], [1.93, 8.0, 15.329], [8.385, 0.574, 22.452], [5.664, 7.586, 22.643], [1.06, 0.579, 19.061], [5.422, 2.324, 19.056], [0.412, 7.587, 22.649], [4.549, 2.333, 22.93], [7.136, 7.578, 24.034], [4.317, 2.393, 20.763], [10.444, 8.882, 16.838], [1.885, 0.587, 24.039], [8.434, 5.822, 24.404], [9.8, 2.332, 22.933], [6.68, 0.568, 18.713], [5.988, 2.331, 24.458], [3.181, 9.339, 24.409], [7.229, 9.439, 16.469], [6.95, 3.857, 18.287], [8.073, 4.091, 20.422], [0.302, 9.151, 18.988], [0.392, 2.43, 19.038], [4.259, 7.618, 18.82], [2.877, 0.213, 12.338], [8.137, 0.537, 20.304], [3.136, 4.085, 22.445], [3.186, 5.837, 24.4], [3.183, 2.34, 24.407], [9.802, 5.831, 22.932], [1.751, 9.255, 20.546], [9.481, 7.479, 18.958], [4.432, 4.157, 18.838], [9.798, 9.334, 22.936], [7.134, 0.577, 24.036], [6.966, 5.75, 20.254], [5.992, 5.831, 24.455], [4.553, 5.834, 22.927], [9.482, 5.759, 20.852], [0.414, 4.082, 22.647], [1.484, 7.435, 18.839], [4.257, 9.336, 20.805], [1.89, 4.085, 24.034], [4.548, 9.335, 22.934], [5.987, 9.33, 24.462], [3.135, 0.591, 22.452], [4.731, 8.701, 16.124], [9.097, 5.261, 11.66], [9.489, 1.605, 14.097], [0.162, 5.848, 11.59], [2.777, 0.355, 15.421], [10.124, 7.86, 15.434], [8.357, 5.926, 13.015], [4.023, 2.55, 16.582], [9.308, 0.651, 15.646], [4.184, 0.634, 18.89], [8.457, 7.309, 15.738], [1.471, 4.138, 18.828], [9.523, 9.363, 20.768], [1.876, 4.171, 15.604], [2.994, 9.167, 16.098], [2.162, 0.045, 9.449], [1.759, 5.802, 20.703], [0.167, 4.763, 15.568], [10.215, 3.174, 14.564], [0.266, 5.793, 17.022], [2.55, 2.339, 13.891], [8.806, 4.368, 16.198], [6.876, 1.668, 16.468], [8.007, 0.47, 16.946], [0.122, 6.106, 14.433], [9.023, 2.18, 17.803], [6.476, 7.682, 15.793], [2.551, 2.269, 15.792], [7.722, 1.577, 13.557], [6.726, 7.781, 18.815]]}, "run_times": ["melt and quench of 2 cells with the learned potential PET-MAD, 64 runs (174 atoms): 2,381 to 6,620 s each on 4 vCPUs (AMD EPYC, Intel Xeon).", "r²SCAN relaxation, 127 runs (174 atoms): 99 to 1,526 s each on 16 vCPUs (AMD EPYC, Intel Xeon).", "HSE06 single point, 4 runs (174 atoms): 614 to 946 s each on 16 vCPUs (AMD EPYC, Intel Xeon)."]}